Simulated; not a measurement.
{"step": "Ti(N(CH3)2)* → Ti(CH3NCH2)* + H*", "face": "TiSi(210)", "about": "Part of a network of reactions for the thermal atomic layer deposition of TiSi on itself. The slab was cut from the crystal at rev-vdW-DF2's lattice (a = 6.520, b = 3.632, c = 4.994 Å), and is 8.2 Å thick, with its lowest 56% of atoms held and Si outermost. In rev-vdW-DF2 it had the lowest surface energy of 38 endings of 9 low-index faces that aren't polar, each in its smallest cell, at chemical potentials midway between those of the film's equilibria with its two neighbouring solids. In rev-vdW-DF2's tests of this slab with Cl, CO and an adatom, a finer k-mesh than the energies' moved an energy of adsorption by up to 0.005 eV (0.3%), a wider cell (where the site was the same) by 0.006 eV (0.4%), and more held layers by 0.03 eV (1.6%), where the percentages are of those energies' mean size.", "method": "Plane-wave PAW DFT in our DFT code. rev-vdW-DF2 made the structures and vibrations, from starts that learned potentials proposed, and r²SCAN+rVV10, optB88-vdW and RPBE are single points on those structures. optB88-vdW is close kin to rev-vdW-DF2, so their agreement shows little, and RPBE has no dispersion, so it binds large fragments too weakly. A star marks what is adsorbed. Each fragment is alone in its cell on a clean face, where a film that grows is crowded and rough. Energies are electronic, with no zero-point energy unless they say so. The slab is Ti32Si32, with its lowest 36 atoms held, in a cell of 0.97 nm² by 27.5 Å, with a dipole correction. Its k-mesh is 2×2 shifted for structures and 3×3 shifted for energies, which are extrapolated from a Gaussian smearing of 0.2 eV. Each energy had a search for lower electronic states. rev-vdW-DF2's also tested for a magnet, and the other methods have spin only where it found one. Wavenumbers are with the slab held still, so by the reduced mass the stretch of a bond to one of its atoms is too low, by up to about half where that atom is much the lighter. Reactants and products are each at their lowest found, and apart, from runs that aren't among those timed here. Atoms count as bonded within 1.22 times the sum of their covalent radii plus 0.1 Å, and hollows of different stacking aren't told apart.", "search": "The learned potential PET-MAD began 18 scans and 40 guesses with the bonds half made, and refined the lowest, which it also tried at 24 other places. Another learned potential climbed from 32 copies of the lowest tops. DFT tried 4 of the lowest paths, and a lower one may exist. Moves between sites and conformers are taken to be faster than the step. One calculator jumped between all these structures, which is the likely cause of any warning on its trajectory's energy.", "known_errors": ["Against 15 barriers of small molecules on Ru, Rh, Ir and NiAl, derived from measurements (three are those of functionals that match molecular beams, one of them RPBE), the mean absolute error was 0.41 eV (46% of the mean size) in rev-vdW-DF2, 0.50 (55%) in r²SCAN+rVV10, 0.35 (39%) in optB88-vdW and 0.16 (18%) in RPBE. On average rev-vdW-DF2 put the 7 from the gas 0.56 eV (77%) too low, the 5 splittings on the surface 0.29 eV (31%) too low and the 3 recombinations 0.28 eV (22%) too high. In rev-vdW-DF2, 29 differences between them of over 0.2 eV (0.87 on average) were 58% off, and 86% had the right sign. So rev-vdW-DF2 missed our pass mark (0.2 eV and 25%, with differences under 50% off and 85% right in sign). RPBE met it. Trends between faces are barely tested. No measured case had a halogen, a precursor or a large ligand, or was on Mo or a silicide.", "In all 26 whole reactions that were checked against tabulated enthalpies (of metal halides, carbonyls and RuO₄), all four methods put the way from the gaseous precursor to the film too far uphill, by a mean 1.6 to 1.9 eV a molecule (47% to 57% of the mean size). Their spread doesn't show this error, and how it's shared among the steps is unknown.", "A random 162 steps were searched again on PET-MAD alone, about three times as hard and from another seed. In rev-vdW-DF2 its top was over 0.1 eV lower (about 14% of a typical barrier) in 24, and that much higher in 11. Only 10 of the lower ones were converged saddles that lead to the products, and those were at most 0.5 eV lower.", "As a test of the program alone, VASP made r²SCAN+rVV10 single points on the same structures for 1099 steps of smaller fragments without spin. Its barriers differed from our DFT code's by a mean 0.004 eV (0.6% of their mean size), and by at most 0.03."], "outcome": "The top is a saddle that was converged on DFT's forces, with a negative curvature along its mode. DFT relaxations from its two sides gave the structures before and after it. Those could stop at 0.05 eV/Å, so either may be a shelf and no true minimum.", "top_above_the_reactants_eV": {"rev-vdW-DF2": 0.72, "r²SCAN+rVV10": 0.87, "optB88-vdW": 0.84, "RPBE": 0.89, "range": "0.17 eV, 20% of their mean size (0.15 eV without RPBE)"}, "reaction_energy_eV": {"rev-vdW-DF2": 0.21, "r²SCAN+rVV10": 0.34, "optB88-vdW": 0.29, "RPBE": 0.39, "range": "0.18 eV, 59% of their mean size (0.13 eV without RPBE)", "signs": "agree"}, "rates": {"about": "By transition-state theory, at kT/h over the highest in free energy of the top and the two sides, with no tunnelling, diffusion or count of equivalent paths. Where two fragments meet, a constant is per site, and is to be multiplied by both coverages. The adsorbate's atoms vibrate harmonically on a rigid slab, with imaginary modes and those under 50 cm⁻¹ raised to that, which understates the entropy of what is loosely bound.", "°C": [200, 300, 400], "forward": {"rev-vdW-DF2_zero_point_change_to_the_top_eV": -0.15, "rev-vdW-DF2_prefactor_over_the_top_at_300_°C_per_s": "7.9e+11", "log10_rate_constant_per_s": {"rev-vdW-DF2": [5.8, 6.9, 7.6], "r²SCAN+rVV10": [4.3, 5.6, 6.6], "optB88-vdW": [4.6, 5.8, 6.8], "RPBE": [4.0, 5.4, 6.4], "range": [1.8, 1.5, 1.2], "range_without_RPBE": [1.5, 1.3, 1.0]}}, "backward": {"rev-vdW-DF2_zero_point_change_to_the_top_eV": -0.01, "rev-vdW-DF2_prefactor_over_the_top_at_300_°C_per_s": "8.0e+12", "log10_rate_constant_per_s": {"rev-vdW-DF2": [7.4, 8.4, 9.1], "r²SCAN+rVV10": [7.4, 8.4, 9.1], "optB88-vdW": [7.1, 8.1, 8.9], "RPBE": [7.6, 8.5, 9.2], "range": [0.5, 0.4, 0.3], "range_without_RPBE": [0.3, 0.3, 0.2]}}}, "in_rev-vdW-DF2": {"apart": {"Ti(N(CH3)2)*": "Ti to 3 Si and 2 Ti; N to 1 Ti", "Ti(CH3NCH2)*": "Ti to 2 Si and 3 Ti; N to 1 Ti", "H*": "H to 1 Si and 2 Ti"}, "along_the_path": {"before": {"eV_against_the_top_on_the_structures_mesh": -0.75, "parting_C7–H10_Å": 1.14, "bonded": "Ti to 2 Si and 3 Ti; N to 1 Ti"}, "top": {"eV_against_the_top_on_the_structures_mesh": 0.0, "parting_C7–H10_Å": 1.53, "bonded": "Ti to 2 Si and 2 Ti; N to 1 Ti"}, "after": {"eV_against_the_top_on_the_structures_mesh": -0.72, "parting_C7–H10_Å": 2.82, "bonded": "Ti to 2 Si and 2 Ti; N to 1 Ti; H to 1 Ti"}}, "at_the_top": {"bonds_to_the_slab_Å": {"Ti1–Si(s)": [2.42, 2.55], "Ti1–Ti(s)": [2.9, 2.95], "N6–Ti(s)": [2.15]}, "own_bonds_Å": {"Ti1–C2": 2.54, "C2–H5": 1.14, "Ti1–N6": 2.08, "C2–N6": 1.46, "Ti1–C7": 2.2, "N6–C7": 1.42, "Ti1–H10": 1.79}, "bader_charge_e": 0.26, "bader_charges_e": {"Ti1": 1.16, "C2": 0.28, "N6": -1.14, "C7": 0.15}, "work_function_eV": {"clean": 4.59, "with_it": 3.48}, "d_band_centre_of_the_bonded_atoms_when_clean_eV": 1.05, "largest_move_of_a_slab_atom_Å": 0.29, "wavenumbers_cm-1": "1053i 76 101 139 165 220 237 258 288 421 510 521 611 806 918 1032 1071 1095 1159 1163 1356 1391 1420 1473 1609 2525 2897 2934 3005 3023", "structure_Å": "Ti1 0.00 0.00 1.42; C2 1.13 1.85 2.73; H3 1.95 2.45 2.33; H4 0.94 2.10 3.79; H5 1.52 0.78 2.74; N6 -0.08 2.01 1.92; C7 -1.20 1.43 2.58; H8 -1.03 1.14 3.63; H9 -2.15 1.95 2.44; H10 -1.73 0.40 1.58; Si(s) 0.53 0.02 -0.95; Ti(s) -2.03 0.03 -0.73; Ti(s) -0.05 2.41 -0.20; Si(s) -0.37 -2.09 0.01"}}, "run_times": ["a search for a fragment's poses with the learned potential PET-MAD (74 atoms): 481 s on 16 vCPUs (AMD EPYC).", "a search for a step's saddles with the learned potential PET-MAD (74 atoms): 1,418 s on 16 vCPUs (Intel Xeon).", "rev-vdW-DF2 search for a saddle and its ends in our DFT code, with the learned potential PET-MAD choosing the steps, 2 runs (74 atoms): 363 to 640 s each on 16 vCPUs (AMD EPYC).", "rev-vdW-DF2 relaxation of a slab in our DFT code (64 atoms): 52 s on 16 vCPUs (Intel Xeon).", "rev-vdW-DF2 single point on a slab in our DFT code, with a search for lower electronic states, 3 runs (64 to 74 atoms): 33 to 312 s each on 16 vCPUs (AMD EPYC, Intel Xeon).", "r²SCAN+rVV10 single point on a slab in our DFT code, with a search for lower electronic states, 2 runs (64 to 74 atoms): 89 to 134 s each on 16 vCPUs (AMD EPYC, Intel Xeon).", "optB88-vdW single point on a slab in our DFT code, with a search for lower electronic states, 2 runs (64 to 74 atoms): 43 to 63 s each on 16 vCPUs (Intel Xeon).", "RPBE single point on a slab in our DFT code, with a search for lower electronic states, 2 runs (64 to 74 atoms): 33 to 56 s each on 16 vCPUs (AMD EPYC, Intel Xeon).", "searches for saddles and their ends with a learned potential, and not DFT (74 atoms): 9 s on one shared H100.", "rev-vdW-DF2 force constants of an adsorbate by finite differences in our DFT code, 2 runs (74 atoms): 348 to 614 s each on 16 vCPUs (Intel Xeon)."]}